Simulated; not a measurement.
{"formula": "Ni2Si", "space_group": "Pnma", "property": "the elastic constants, and the bulk, shear and Young's moduli, in a hybrid", "method": {"name": "small strains in a hybrid, starting from the crystal as relaxed in r²SCANh", "program": "dft", "run_in": "r²SCANh", "as_run": ["The DFT code strained the relaxed crystal in r²SCANh. Its stresses are corrected for a coarse k-mesh by runs of r²SCAN. r²SCAN has next to no gap there, so that correction is rough. With unscreened exchange a metal's shear constants may be further off."], "by_quantity": ["bulk modulus: r²SCANh, Hill's mean"], "in_general": "The crystal is strained slightly along each independent direction, in the hybrid that relaxed it and its own magnetic order. Each cell's atoms are relaxed on a coarse k-mesh, and r²SCAN's change of stress on a fine one corrects for that, except in a magnetic or correlated insulator, or where a strain nearly closes r²SCAN's gap. The moduli are Hill's means at 0 K. The DFT code relaxes the crystal and each strained cell's atoms, and gives the stresses. Our own scripts combine them and fit the constants."}, "caution": "Some of these results are doubtful; see the notes after them.", "values": {"bulk_modulus_in_GPa": 207, "shear_modulus_in_GPa": 68, "Young's_modulus_in_GPa": 183}, "structure": {"cell": {"a": 5.012, "b": 3.65, "c": 6.94}, "sites": [["Ni", "4c", 0.0408, 0.25, 0.2007], ["Ni", "4c", 0.1664, 0.25, 0.561], ["Si", "4c", 0.2172, 0.25, 0.8845]], "relaxed_in": "r²SCANh", "starting_structure": "a measured one from the Crystallography Open Database"}, "notes_on_the_results": {"notes": ["The DFT code strained the relaxed crystal in r²SCANh. Its stresses are corrected for a coarse k-mesh by runs of r²SCAN. r²SCAN has next to no gap there, so that correction is rough. With unscreened exchange a metal's shear constants may be further off.", "Elastic constants in GPa (atoms relaxed under strains of about 2%, x along a and y in the plane of a and b): C₁₁ = 192, C₁₂ = 193, C₁₃ = 164, C₂₂ = 376, C₂₃ = 176, C₃₃ = 383, C₄₄ = 70.1, C₅₅ = 69.1, C₆₆ = 93.7.", "A polycrystal, by Hill's mean: bulk modulus 207 GPa, shear modulus 67.8 GPa, Young's modulus 183 GPa, Poisson's ratio 0.35.", "With 108 k-points on the coarse mesh in place of 90, the bulk and shear moduli are 211 and 72.4 GPa, and single strains' stiffnesses move by up to 34%.", "Held at the hybrid's lattice and not its own, and with its atoms relaxed, r²SCAN gives a bulk modulus of 217 GPa and a shear modulus of 73.4 GPa."], "on_the_method": {"caveats": ["With 108 k-points on the coarse mesh in place of 90, the bulk and shear moduli are 211 and 72.4 GPa, and single strains' stiffnesses move by up to 34%."]}}, "run_times": {"this_calculation": ["r²SCAN relaxation in a fixed cell for the elastic constants, 7 runs (12 atoms, 1,728 k-points): from 80 s to 6.0 min (both of those: 5 steps) on 16 vCPUs, summing to 24 min.", "r²SCANh relaxation in a fixed cell for the elastic constants, 6 runs (12 atoms, 90 k-points): from 2.2 min (4 steps) to 6.0 min (5 steps) on 16 vCPUs, summing to 23 min.", "r²SCAN single point for the elastic constants, 12 runs (12 atoms): from 7 s (90 k-points) to 12 s (108 k-points) on 4 vCPUs (AMD EPYC), summing to 1.9 min.", "r²SCAN single point for the elastic constants, 6 runs (12 atoms, 1,728 k-points): 33 s to 1.8 min each on 16 vCPUs, summing to 6.2 min.", "r²SCANh single point for the elastic constants, 6 runs (12 atoms, 108 k-points): 52 s to 2.9 min each on 16 vCPUs, summing to 9.0 min.", "Together these used 17 vCPU-hours."]}}